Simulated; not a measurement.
{"subject": "Diffusion of one Cu adatom on Al(111) with Mn in a quarter of its top layer", "series": ["Adatoms on Al(111) with Mn in a quarter of its top layer, in which the adatom changes", "Cu adatoms on Al(111), with a solute in a quarter of its top layer, in which the solute changes"], "substrate": "The cell has Al₆₀Mn₄ and one adatom, in 11.35 × 11.35 Å at 60°, and is 22.5 Å high. It was cut from the fcc crystal (a = 4.014 Å in PBEsol), with close-packed rows along x, and its lowest 32 atoms are held. The added element's arrangement is a chosen model, p(2×2), and wasn't compared with others, such as mixed, clustered or misfitted ones. In PBEsol the slab's moments of over 0.3 μB are all parallel. The clean slab was relaxed in each semilocal method, also from one random shake, which found nothing lower by over 0.02 eV. No other reconstruction was tried, whatever the real face does.", "method": {"PBEsol": "Plane-wave PAW in the DFT code, with a cutoff of 420 eV (the middle of a smooth one), 3 × 3 k-points centred on Γ, Gaussian smearing of 0.15 eV extrapolated to zero, and a dipole correction. Spin is collinear, with a free moment. Each site and saddle is converged to 0.03 eV/Å on DFT's own forces, and each saddle's DFT curvature along its path is negative or nearly zero, unless a doubt says otherwise. Forces had an SCF tolerance of 1e-6 eV an atom, which is looser than the default. Each energy had the default, and the program's search for lower electronic states. In a magnetic slab that search keeps the order of the slab's moments.", "r²SCAN+rVV10": "Converged in the same way at its own lattice constant (-0.6%), with a cutoff of 510 eV. Its points began at PBEsol's, and it had no search of its own for other sites or paths.", "RPBE": "Converged in the same way at its own lattice constant (+1.3%), with a cutoff of 420 eV. Its points began at PBEsol's, and it had no search of its own for other sites or paths.", "search": "The learned potential PET-OMat-S v1.0.0, corrected to this case's 37 PBEsol points, proposed the structures. From 9 unlike places it found 3 sites and traced 4 paths between sites, and 1 exchange with one surface atom, of which DFT followed the lowest if it came within about 0.6 eV of the hops. Every energy here is DFT's, but which sites a saddle joins, and the stability of each point in other directions, rest on that corrected potential.", "left_out": "The energies have no zero-point or thermal part, and no spin–orbit coupling. The cell is neutral, and the surface has no defects but those named."}, "known_errors": ["No measurement on a strained, capped, alloyed or partly covered metal was compared. Against 87 measured barriers on flat faces, mostly of metals, r²SCAN+rVV10's median error is 26% (0.08 eV), more often too high than too low, which misses our mark of 20%. Between cases that share an adatom or a substrate and differ by over 0.1 eV, it has the right order in 169 of 186 pairs, with a mean error of 47% of the mean difference. The measurements have errors too, and those of different laboratories sometimes differ severalfold. On the 67 that all three have, the median errors are 25% in r²SCAN+rVV10, 26% in PBEsol and 19% in RPBE.", "Against 26 measured adsorption energies of metal atoms, nearly all on metals, r²SCAN+rVV10's median error is 26% (0.53 eV; always guessing the measured median gives 15%), and it binds too strongly in 21. That misses our mark of 10%.", "A harder search from other starts, begun on another potential, was made for 24 random cases of this sort. It changed none of 31 barriers by over 0.03 eV, and 2 more had a value in only one of the searches. Rearranged structures are only met by chance, and it met one over 0.1 eV below the usual search's lowest in 1 of those cases. In one its lowest site was 1.6 eV (20%) higher.", "In 15 random cases on flat metals, two more layers with a finer k-mesh and more vacuum changed barriers by a mean of 0.01 eV (2% of their mean size) and at most 0.03 eV, and adsorption energies by a mean of 0.04 eV (1% or less of their mean size) and at most 0.14 eV. In 1 case the larger cell gave no barrier. In one more the two cells' lowest sites were unlike structures, 2.8 eV apart.", "In 11 random cases on flat metals, a wider cell changed barriers by a mean of 0.01 eV (3% of their mean size) and at most 0.07 eV, and adsorption energies by a mean of 0.04 eV (1% of their mean size) and at most 0.11 eV. In one more the two cells' lowest sites were unlike structures, 1.1 eV apart."], "meanings": "An adsorption energy is from the clean slab and the free atom, and is negative where the atom binds. A barrier for hopping is the highest saddle on the lowest route that was found from the adatom's lowest site to a copy of it, less that site's energy. A structure counts as rearranged, and not as a site, if an atom of the slab has left its place, or if the adatom lies over 2 Å below where it would touch the slab from above (by covalent radii).", "doubts": ["Some of these results are doubtful; see the notes after them."], "energies_eV": {"barrier for hopping, in the easiest direction": {"PBEsol": 1.085, "r²SCAN+rVV10": 0.041, "RPBE": 0.411}, "adsorption energy": {"PBEsol": -3.976, "r²SCAN+rVV10": -2.882, "RPBE": -2.636}, "adsorption energy in the rearranged structure": {"PBEsol": -4.04}}, "not_found": ["PBEsol has no barrier for exchange with a surface atom, as it didn't converge on a saddle at the top of the path."], "agreement_between_methods": ["The barrier for hopping spans 1.044 eV among these 3 methods, or 204% of their mean size.", "The adsorption energy spans 1.340 eV among these 3 methods, or 42% of their mean size.", "They agree on the sign of each energy that more than one of them gives."], "rates_per_second": {"about": "At 25, 100, 250 and 400 °C, for crossing one copy of that saddle from the site that its barrier counts from, by transition-state theory with no tunnelling or recrossing. Every method takes PBEsol's prefactors, which treat the adatom alone, on a held slab, as a quantum harmonic oscillator. The prefactors haven't been checked against measurements, and an error of 0.1 eV in a barrier changes a rate 49-fold at 25 °C and 5.6-fold at 400 °C.", "hopping, in the easiest direction": {"prefactor": "5.6e12, 5.5e12, 5.5e12, 5.5e12 (from vibrations of 4.1, 4.9 and 5.9 THz at the site, and 4.5 and 4.9 THz across the saddle)", "note": "The barrier is under 3 kT from 25 °C in r²SCAN+rVV10. The motion is then no longer by separate hops, and the rate is only a scale.", "PBEsol": "2.6e-6, 1.2e-2, 1.9e2, 4.1e4", "r²SCAN+rVV10": "1.1e12, 1.5e12, 2.2e12, 2.7e12", "RPBE": "6.3e5, 1.6e7, 6.0e8, 4.6e9", "fastest_over_slowest": "4.4e17, 1.3e14, 1.1e10, 6.6e7"}}, "routes_in_PBEsol": {"barrier for hopping, in the easiest direction": "Routes of this height span the whole plane. On the corrected potential one of them has 3 moves, of 1.7, 2.6 and 2.6 Å, and advances by (2.8, 4.9) Å."}, "sites_and_saddles_in_PBEsol": {"lowest site": {"nearest_neighbours_A": "1 Mn at 2.38, 2 Al at 2.40, 1 Al at 2.50, 2 Al at 2.56", "height_over_the_clean_slab's_outermost_atom_A": 0.53, "most_displaced_atom_of_the_slab": "Mn, by 1.16 Å, with its neighbours 2 Al at 2.36, 1 Cu at 2.38, 2 Al at 2.40, 1 Al at 2.60, 2 Al at 2.63 Å", "adatom's_Bader_charge_e": -1.54, "adatom's_Hirshfeld_moment_muB_along_the_top_layer's": -0.02, "change_in_the_work_function_eV": 0.07, "atoms_around_the_adatom_A": "Cu 0.00 0.00 0.00; Mn -1.79 1.03 -1.19; Al 0.81 -2.23 -0.32; Al 2.34 0.41 -0.32; Al 0.37 -0.21 -2.46; Al -2.01 -1.50 -0.53; Al 0.30 2.49 -0.53; Al -2.35 -0.42 -2.97; Al -0.81 2.24 -2.96; Al -0.83 -2.77 -2.84; Al 1.98 2.11 -2.84; Al -4.00 0.59 -0.37; Al -2.51 3.17 -0.38; Al 3.57 -2.06 -0.54"}, "saddle of the hop": {"energy_over_the_lowest_site_eV": 1.085, "place": "a bridge", "nearest_neighbours_A": "2 Al at 2.31, 1 Al at 2.75, 1 Mn at 2.93", "height_over_the_clean_slab's_outermost_atom_A": 1.57, "most_displaced_atom_of_the_slab": "Al, by 0.22 Å", "adatom's_Bader_charge_e": -0.94, "adatom's_Hirshfeld_moment_muB_along_the_top_layer's": -0.01, "change_in_the_work_function_eV": -0.03, "adatom's_rough_share_of_the_motion_along_the_path": 0.91, "atoms_around_the_adatom_A": "Cu 0.00 0.00 0.00; Al 0.85 1.40 -1.64; Al -0.79 -1.43 -1.64; Al 2.06 -1.19 -1.40; Mn -2.05 1.18 -1.72; Al -0.67 0.39 -3.82; Al -3.58 -1.29 -1.57; Al -0.67 3.74 -1.57"}, "end of the exchange": {"nearest_neighbours_A": "1 Al at 2.48, 1 Al at 2.50, 1 Al at 2.55, 1 Mn at 2.61, 1 Al at 2.63, 1 Al at 2.64, 1 Al at 2.67, 1 Al at 2.93", "height_over_the_clean_slab's_outermost_atom_A": -0.26, "most_displaced_atom_of_the_slab": "Al, by 2.11 Å, with its neighbours 1 Mn at 2.39, 1 Cu at 2.50, 1 Al at 2.61 Å", "place": "in the place of the atom that it pushed out", "adatom's_Bader_charge_e": -1.28, "adatom's_Hirshfeld_moment_muB_along_the_top_layer's": -0.01, "change_in_the_work_function_eV": 0.0, "atoms_around_the_adatom_A": "Cu 0.00 0.00 0.00; Al -0.19 1.38 -2.05; Al -1.46 -1.74 1.04; Al 2.51 -0.32 0.26; Mn 1.33 2.25 -0.05; Al 1.21 -1.06 -2.08; Al -1.60 -1.28 -1.66; Al -1.48 2.21 0.24; Al 0.96 -2.76 0.18; Al -3.24 0.08 0.44; Al 2.68 1.41 -2.04; Al -3.00 1.35 -2.02; Mn -1.57 -3.71 -0.33; Al -0.09 -3.56 -2.17"}, "other site 1": {"energy_over_the_lowest_site_eV": 0.973, "place": "an fcc hollow (above no atom of the second layer)", "nearest_neighbours_A": "3 Al at 2.38", "height_over_the_clean_slab's_outermost_atom_A": 1.69, "most_displaced_atom_of_the_slab": "Al, by 0.09 Å", "adatom's_Bader_charge_e": -1.08, "adatom's_Hirshfeld_moment_muB_along_the_top_layer's": -0.04, "change_in_the_work_function_eV": -0.04, "atoms_around_the_adatom_A": "Cu 0.00 0.00 0.00; Al 1.49 -0.86 -1.64; Al 0.00 1.73 -1.64; Al -1.50 -0.86 -1.64; Mn 0.00 -3.32 -1.94; Mn 2.88 1.66 -1.94; Mn -2.88 1.66 -1.94"}}, "clean_surface": {"work_function_eV": {"PBEsol": 4.11, "r²SCAN+rVV10": 4.12, "RPBE": 3.97}, "top_layer's_d_band_centre_from_the_Fermi_level_eV": {"PBEsol": {"Mn": -0.47}}, "largest_Hirshfeld_moment_of_an_atom_muB": {"PBEsol": 2.9, "r²SCAN+rVV10": 3.68, "RPBE": 3.3}}, "free_atom": {"moment_muB": {"PBEsol": 1.0, "r²SCAN+rVV10": 1.0, "RPBE": 1.0}}, "notes_on_the_results": {"doubts": ["The search met a structure in which the atom has gone beneath the surface, or displaced or reacted with its atoms, and which is 0.07 eV lower in PBEsol. So any barriers are those of a metastable adatom, and the barrier to that structure, which isn't given in PBEsol, may be lower.", "At the lowest site one of the slab's atoms has moved by 1.2 Å, so the adatom is partly embedded or the surface has buckled under it."]}, "run_times": ["r²SCAN+rVV10 relaxation of a bulk metal in the DFT code (1 atoms): 7 s on 8 vCPUs (AMD EPYC).", "r²SCAN+rVV10 relaxation of a clean slab (64 atoms): 229 s on 16 vCPUs (AMD EPYC).", "PBEsol relaxation of a bulk metal in the DFT code (1 atoms): 5 s on 8 vCPUs (AMD EPYC).", "PBEsol relaxation of a clean slab, 2 runs (64 atoms): 38 to 228 s each on 16 vCPUs (Intel Xeon, Intel Xeon 6975P-C).", "search for sites and paths on the learned potential PET-OMat-S v1.0.0 (65 atoms): 197 s on 8 vCPUs (Intel Xeon).", "PBEsol single points that steer the search in the DFT code, 7 runs (65 atoms): 18 to 227 s each on 16 vCPUs (AMD EPYC, AMD EPYC 9755, Intel Xeon).", "search for sites and paths on the learned potential PET-OMat-S v1.0.0, corrected to the DFT points so far, 8 runs (65 atoms): 140 to 417 s each on 8 vCPUs (AMD EPYC, Intel Xeon).", "PBEsol points that settle a minimum, and its search for lower states, in the DFT code, 3 runs (65 atoms): 156 to 278 s each on 16 vCPUs (AMD EPYC).", "PBEsol points that settle a saddle, and its search for lower states, in the DFT code, 3 runs (65 atoms): 143 to 238 s each on 16 vCPUs (AMD EPYC, Intel Xeon).", "PBEsol single point of a clean slab, with the search for lower states, in the DFT code (64 atoms): 420 s on 16 vCPUs (Intel Xeon).", "PBEsol states of a free atom in the DFT code (1 atoms): 11 s on 8 vCPUs (AMD EPYC).", "PBEsol single points for the adatom's vibrations in the DFT code, 2 runs (65 atoms): 82 to 128 s each on 16 vCPUs (AMD EPYC).", "r²SCAN+rVV10 single point of a clean slab, with the search for lower states, in the DFT code (64 atoms): 595 s on 16 vCPUs (Intel Xeon 6975P-C).", "r²SCAN+rVV10 states of a free atom in the DFT code (1 atoms): 30 s on 8 vCPUs (AMD EPYC).", "r²SCAN+rVV10 points that settle a minimum, and its search for lower states, in the DFT code (65 atoms): 1,079 s on 16 vCPUs (AMD EPYC).", "r²SCAN+rVV10 points that settle a saddle, and its search for lower states, in the DFT code (65 atoms): 330 s on 16 vCPUs (AMD EPYC).", "RPBE relaxation of a bulk metal in the DFT code (1 atoms): 6 s on 8 vCPUs (AMD EPYC).", "RPBE relaxation of a clean slab, 2 runs (64 atoms): 43 to 339 s each on 16 vCPUs (AMD EPYC 9755, Intel Xeon).", "RPBE single point of a clean slab, with the search for lower states, in the DFT code (64 atoms): 352 s on 16 vCPUs (AMD EPYC).", "RPBE states of a free atom in the DFT code (1 atoms): 11 s on 8 vCPUs (AMD EPYC).", "RPBE points that settle a minimum, and its search for lower states, in the DFT code (65 atoms): 394 s on 16 vCPUs (AMD EPYC).", "RPBE points that settle a saddle, and its search for lower states, in the DFT code (65 atoms): 301 s on 16 vCPUs (AMD EPYC).", "PBEsol single points that steer the search in the DFT code (65 atoms): 10 s on one H100.", "PBEsol points that settle a minimum, and its search for lower states, in the DFT code (65 atoms): 31 s on one H100.", "PBEsol points that settle a saddle, and its search for lower states, in the DFT code (65 atoms): 45 s on one H100."]}